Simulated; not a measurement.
{"formula": "Ba3EuNb2O9", "space_group": "P-3m1", "property": "orbital make-up of the electronic states", "method": {"name": "r²SCAN, with Löwdin's projections of the states", "program": "our DFT code", "known_error": "In our tests on 61 crystals, our DFT code and VASP agreed within 0.05 eV on a centre and 1 point on a share nine times in ten, but another choice of orbitals often changes a share by 10 to 60% of itself, and typically moves a centre by 0.1 eV, or by 0.3 for an early metal's d and 0.7 for a metal's p."}, "notes": ["Our DFT code projects the states on free atoms' orbitals, made orthogonal by Löwdin's method, and our own script averages over energy, so counts and shares are approximate.", "A shell's centre is the mean energy of the middle 80% of its filled states, over all its element's atoms, and its marks are the means around their 10% and 90% points. Its count includes its share of the bonds, so a formally empty shell has one too.", "What a shell has below the lowest energy that is counted, as in the 2s bands of N, O and F, is left out, so its count can be short.", "Energies are from the Fermi level, and states are counted down to −12 eV, or −17 for Ba 5p. A shell may have gaps between its marks, so its centre is a mean and needn't be a level. Weight in a distant band can pull a mark far out, and the centre too.", "Densities of states are of both spins, and are converged to about 5%, except beside narrow peaks and in dips. Those at the Fermi level are averaged over about 0.1 eV, so beside a steep edge they take in its tail.", "The rest of the states lies in shells that aren't named, such as most elements' outer s, or in no orbital, as between the atoms. Most metals' empty p shells aren't projected on, so their neighbours' counts and shares take in part of that weight.", "The empty d shell of Ba is projected on for the shares, and not for the counts.", "The d shells of Ba and Eu are wide enough to take in part of the neighbours' states, so their weight in the filled states and at the Fermi level can be too high.", "These states are calculated without spin–orbit coupling, which would split Ba 5p and Eu 4f.", "The remaining notes are on the crystal's structure and ground state.", "r²SCAN can make the volume of a compound of divalent Eu 5% too small. It also binds trivalent Eu too weakly, by about 0.6 eV for each Eu atom beyond its usual error, in our test against measurement.", "r²SCAN can choose the wrong magnetic order in a metal."], "caution": "The crystal's structure or ground state is in some doubt; see the notes after the results.", "structure": {"cell": {"a": 5.964, "c": 7.442}, "sites": [["Ba", "1a", 0, 0, 0], ["Ba", "2d", "1/3", "2/3", 0.3167], ["Eu", "1b", 0, 0, 0.5], ["Nb", "2d", "1/3", "2/3", 0.8348], ["O", "3e", 0.5, 0, 0], ["O", "6i", 0.1777, 0.8223, 0.6926]], "relaxed_in": "r²SCAN", "starting_structure": "a guess, made by putting other elements into another crystal's structure, and relaxing or resizing it with learned potentials"}, "values": {"filled_shells": {"Ba 5p": {"electrons_per_atom": 5.9, "centre_eV": -14.16, "lower_mark_eV": -14.5, "upper_mark_eV": -13.3}, "Eu 5d": {"electrons_per_atom": 1.1, "centre_eV": -5.49, "lower_mark_eV": -7.1, "upper_mark_eV": -4.0}, "Eu 4f": {"electrons_per_atom": 6.7, "centre_eV": -0.34, "lower_mark_eV": -0.7, "upper_mark_eV": -0.1}, "Nb 4d": {"electrons_per_atom": 2.6, "centre_eV": -6.4, "lower_mark_eV": -7.3, "upper_mark_eV": -4.2}, "O 2p": {"electrons_per_atom": 5.0, "centre_eV": -5.03, "lower_mark_eV": -6.8, "upper_mark_eV": -3.7}}, "states_at_the_fermi_level_per_eV_per_atom": 0.28, "mean_states_per_eV_per_atom_in_ranges_from_the_fermi_level": {"−1.5 to 0 eV": 0.31, "−0.3 to 0 eV": 0.64, "0 to 0.3 eV": 0.18, "0 to 1.5 eV": 0.36}, "shares_at_the_fermi_level_percent": {"Eu 4f": 76, "Nb 4d": 15, "O 2p": 4, "Eu 5d": 2, "Ba 5d": 2, "the rest": 1}, "states_at_the_fermi_level_per_eV_per_atom_of_its_element": {"Ba 5d": 0.025, "Eu 5d": 0.096, "Eu 4f": 3.16, "Nb 4d": 0.31, "O 2p": 0.017}}, "ground_state": {"method": "r²SCAN", "program": "our DFT code", "energy_above_hull_meV_per_atom": 0, "magnetic_order": "ferromagnetic"}, "notes_on_the_results": {"notes": ["Within 1.5 eV of the Fermi level the density of states, per eV and atom and averaged over about 0.1 eV, is highest (1.35) at −0.40 eV. It stays above half of that from −0.53 to −0.18 eV. Unaveraged, it is under 0.002, as in a gap or a very light band, from about −3.31 to −0.51 eV.", "The remaining notes are on the crystal's structure and ground state.", "Its Eu has a moment of about 6 μB, which marks it as trivalent, or nearly so. The real trivalent ion has no moment in its ground state, since its orbital moment, which is left out here, cancels its spin. r²SCAN also puts its one empty majority-spin 4f level at or just above the Fermi level, which closes any real gap or makes it far too narrow.", "r²SCAN puts europium's filled 4f states too high, which often closes a gap, and then makes its magnetic order unreliable. In that functional the crystal's electrons nearly fill whole bands, so the real one may well be a semiconductor."]}, "run_times": {"this_property": ["Our DFT code, r²SCAN single point with density of states, 2 runs (15 atoms, 245 k-points, 1,521-point k-mesh for the density of states, spin-polarised): 48 to 50 s each on 16 vCPUs (AMD EPYC).", "Of these, the runs added for the analysis of the shells (methods run: r²SCAN) used 13 vCPU-minutes.", "Of these, the runs added for the analysis of the Fermi level (methods run: r²SCAN) used 13 vCPU-minutes.", "A calculation may also rest on runs that weren't added for it."]}}